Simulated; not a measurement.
{"formula": "(NH4)2Be2NiF8·6H2O", "space_group": "P2_1/c", "property": "relaxed structure and formation energy", "method": {"name": "r²SCAN+U+rVV10 (U = 2.4 eV on Ni)", "program": "dft", "known_error": "On molecular and organic crystals with hydrogen in our tests, none with a Hubbard U, it put 14 formation energies 0.1 eV per atom below their measured enthalpies, and made volumes 5% too small, on average. Its competing phases and elements may have used any of our builds. Put on one zero, their energies agreed within 0.13 meV per atom in nine of ten, but about one magnetic run in fifty ended in another state."}, "notes": ["The hull is built from a list of measured and predicted phases of these elements, in the same method. Most of those were relaxed by a learned potential and then loosely by DFT, which in a few left the potential's cell as it was.", "The energies of the metals with a U, and of O₂, F₂ and Cl₂, each have a shift that is fitted to measured formation enthalpies.", "In our tests on fluorides of Cr and Co, the method favoured the metal's higher valence by about 0.2 eV per metal atom, which bears on the energy above the hull.", "The formation energy leaves out zero-point energy, which matters with so much hydrogen, and in our tests those of compounds rich in N–H bonds lay 0.06 to 0.19 eV per atom below their measured enthalpies.", "A label such as H1 counts that element's sites, in the structure's order.", "Our list of phases has no other structure of this formula, so none was compared.", "In our tests on five chlorides and bromides, the gap in r²SCAN with a U was up to 1.5 eV too narrow. We have tested no fluoride, whose gap may be several eV too narrow.", "r²SCAN+U+rVV10 can choose the wrong magnetic order, or give one to a crystal that really has none."], "caution": "Some of these results are doubtful; see the notes after them.", "values": {"formation_energy_eV_per_atom": -1.54, "energy_above_hull_meV_per_atom": 0, "band_gap_eV": 5.15, "gap_is_direct": false, "least_direct_gap_eV": 5.45, "density_g_per_cm3": 1.92, "volume_Å3_per_atom": 8.25, "magnetic_order": "ferromagnetic", "kind_of_order_is_decided_in_this_method": false, "net_moment_μB_per_formula_unit": 2.0, "dimensions_of_bonding": 0, "is_polar": false, "nearest_neighbours_Å": {"H–O": 0.98, "N–H": 1.03, "Be–F": 1.54, "Ni–O": 2.02}, "neighbours": {"N": "4 H at 1.03 Å", "H1, H2, H3, H5, H6 and H7": "1 O at 0.98 Å, facing 1 F at 1.61 to 1.75 Å (O–H···F 165 to 178°)", "H4, H9 and H10": "1 N at 1.03 Å, facing 1 F at 1.77 to 1.82 Å (N–H···F 160 to 173°)", "H8": "1 N at 1.03 Å, facing 1 F at 1.74 Å (N–H···F 162°)", "Be": "4 F (1 at 1.54, 2 at 1.55 and 1 at 1.56 Å) [BeF₄ tetrahedron]", "Ni": "6 O (2 at 2.02 and 4 at 2.07 Å) [NiO₆ octahedron, angles 87 to 93°]", "O1, O2 and O3": "2 H at 0.98 Å (106 to 107° apart) and 1 Ni at 2.02 to 2.07 Å", "F1, F2, F3 and F4": "1 Be at 1.54 to 1.56 Å"}, "lowest_mixture_of_other_formulas": [{"formula": "NH4BeF3", "space_group": "P2_1/c", "share_of_atoms": 0.462, "formation_energy_eV_per_atom": -1.832, "structure_is_from": "the Materials Project"}, {"formula": "H2O", "space_group": "R-3", "share_of_atoms": 0.308, "formation_energy_eV_per_atom": -1.085, "structure_is_from": "the Materials Project"}, {"formula": "NiF2·2H2O", "space_group": "C2/m", "share_of_atoms": 0.231, "formation_energy_eV_per_atom": -1.5, "structure_is_from": "OQMD"}], "energy_above_that_mixture_meV_per_atom": -14}, "structure": {"cell": {"a": 5.924, "b": 12.428, "c": 9.154, "beta": 107.33}, "sites": [["N", "4e", 0.3898, 0.1399, 0.6369], ["H", "4e", 0.0362, 0.1795, 0.8606], ["H", "4e", 0.0442, 0.5925, 0.769], ["H", "4e", 0.1082, 0.1319, 0.2441], ["H", "4e", 0.2444, 0.1621, 0.5483], ["H", "4e", 0.3395, 0.0944, 0.2075], ["H", "4e", 0.3379, 0.6458, 0.539], ["H", "4e", 0.3522, 0.5586, 0.4184], ["H", "4e", 0.356, 0.0685, 0.6838], ["H", "4e", 0.4323, 0.1979, 0.7207], ["H", "4e", 0.5311, 0.1272, 0.5954], ["Be", "4e", 0.2415, 0.6407, 0.0977], ["Ni", "2a", 0, 0, 0], ["O", "4e", 0.0544, 0.1039, 0.8371], ["O", "4e", 0.173, 0.1129, 0.1611], ["O", "4e", 0.3157, 0.5688, 0.5148], ["F", "4e", 0.0035, 0.6841, 0.1141], ["F", "4e", 0.2065, 0.5782, 0.9471], ["F", "4e", 0.3625, 0.5662, 0.2349], ["F", "4e", 0.4155, 0.7346, 0.1029]], "relaxed_in": "r²SCAN+U+rVV10 (U = 2.4 eV on Ni)", "before_relaxation": {"source": "a calculated one from the Materials Project", "space_group": "P2_1/c", "cell": {"a": 6.164, "b": 12.572, "c": 9.207, "beta": 106.72}, "sites": [["N", "4e", 0.369, 0.1488, 0.6331], ["H", "4e", 0.0221, 0.1793, 0.8608], ["H", "4e", 0.0616, 0.5944, 0.7708], ["H", "4e", 0.1059, 0.1287, 0.2409], ["H", "4e", 0.2141, 0.1677, 0.5575], ["H", "4e", 0.3321, 0.0904, 0.2042], ["H", "4e", 0.3334, 0.6432, 0.5365], ["H", "4e", 0.3403, 0.5604, 0.4074], ["H", "4e", 0.363, 0.0726, 0.6758], ["H", "4e", 0.4142, 0.2026, 0.7224], ["H", "4e", 0.4929, 0.1502, 0.5775], ["Be", "4e", 0.2534, 0.6418, 0.097], ["Ni", "2a", 0, 0, 0], ["O", "4e", 0.0402, 0.1045, 0.8345], ["O", "4e", 0.1729, 0.112, 0.158], ["O", "4e", 0.3025, 0.5681, 0.5041], ["F", "4e", 0.0222, 0.6811, 0.1191], ["F", "4e", 0.2192, 0.5861, 0.9418], ["F", "4e", 0.3813, 0.564, 0.2291], ["F", "4e", 0.4158, 0.7394, 0.1039]]}}, "notes_on_the_results": {"notes": ["DFT reaches this structure both by itself and after a learned potential has taken the relaxation's first steps. No distortion of lower symmetry was looked for, except any that an order of spins or orbitals brings, so the crystal may be unstable against one.", "The lowest orders that were compared lie within 1 meV per magnetic atom of each other, so in this method the crystal would order only below about 10 K, if at all, unless other pairs of spins couple more strongly.", "The strongest bonds, judged by their lengths, form separate NiO₆H₁₂, NH₄ and BeF₄ groups, and the shortest contact between those is H–F at 1.61 Å. Between atoms other than H it is O–F at 2.59 Å.", "The formation energy is relative to N₂ molecules, H₂ molecules, hcp Be, Ni's fitted energy, O₂'s fitted energy and F₂'s fitted energy.", "The relaxed crystal is itself among the listed phases, one from the Materials Project, and the Materials Project or the COD lists a sample in its space group.", "The magnetic order is undecided, since the lowest states are too close to rank with confidence.", "Occupations of the d shells' natural orbitals, out of 1 for each spin, with U = 2.4 eV on Ni: Ni, majority 1.00 × 5 and minority 1.00 × 3, 0.13, 0.12.", "The band gap runs from the top of the valence bands at the zone-boundary point k = (0.5, 0, 0) in the majority spin to the bottom of the conduction bands at Γ in the other. The least direct gap within one spin lies at Γ. Here k is in the reciprocal axes of the conventional cell."]}, "run_times": {"relaxation_and_ground_state": ["The learned potential PET-OMat, first guess at the structure, which DFT may not use (78 atoms): 23 s on 4 vCPUs (Intel Xeon).", "r²SCAN+U+rVV10 single point, 2 runs (78 atoms, 12 k-points, spin-polarised): 32 s each on 4 vCPUs.", "r²SCAN+U+rVV10 single point, 8 runs (light settings): from 9 s (78 atoms, 20 k-points) to 33 s (156 atoms, 8 k-points, spin-polarised) on 16 vCPUs, summing to 2.3 min.", "r²SCAN+U+rVV10 relaxation, 3 runs (78 atoms, spin-polarised): from 34 s (12 k-points, 6 steps) to 55 s (60 k-points, 2 steps) on 16 vCPUs (AMD EPYC), summing to 2.2 min.", "r²SCAN+U+rVV10 relaxation (78 atoms, 60 k-points, spin-polarised, 2 steps): 5 s on one H100 GPU.", "r²SCAN+U+rVV10 single point with band energies, 2 runs (78 atoms, 60 k-points, spin-polarised): 49 s (bands at 21 k-points) and 96 s (bands at 75 k-points) on 16 vCPUs (AMD EPYC).", "Together these used 1.9 vCPU-hours and 5 s of an H100."]}}